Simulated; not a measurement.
{"fragment": "Ru(chd)(CO)3", "formula": "RuC9H8O3", "covered_by": "NH*, 12 in the cell, or 7.5 a nm²", "abbreviations": {"chd": "1,3-cyclohexadiene, C6H8"}, "face": "Ru(0001)", "about": "Part of a network of reactions for the thermal atomic layer deposition of Ru on itself. The slab was cut from the crystal at rev-vdW-DF2's lattice (a = 2.711, c = 4.276 Å), and is 6.4 Å thick, with its lowest 50% of atoms held. In rev-vdW-DF2's tests of this slab with Cl, CO and an adatom, a finer k-mesh than the energies' moved an energy of adsorption by up to 0.01 eV (0.5%), a wider cell (where the site was the same) by 0.01 eV (0.6%), and more held layers by 0.07 eV (3.3%), where the percentages are of those energies' mean size.", "method": "Plane-wave PAW DFT in our DFT code. rev-vdW-DF2 made the structures and vibrations, from starts that learned potentials proposed, and r²SCAN+rVV10, optB88-vdW and RPBE are single points on those structures. optB88-vdW is close kin to rev-vdW-DF2, so their agreement shows little. RPBE has no dispersion, so it binds large fragments too weakly, to the slab and to each other. A star marks what is adsorbed. Energies are electronic, with no zero-point energy unless they say so. PET-MAD ran with D3 dispersion. The slab is Ru100, with its lowest 50 atoms held, in a cell of 1.59 nm² by 27.5 Å, with a dipole correction. Its k-mesh is 2×2 shifted for structures and 3×3 shifted for energies, which are extrapolated from a Gaussian smearing of 0.2 eV. Each energy had a search for lower electronic states. rev-vdW-DF2's also tested for a magnet, and the other methods have spin only where it found one. In a bond or a structure the slab's atoms are marked (s) and the layer's (l), and z is from the slab's highest atom under the layer alone. Atoms count as bonded within 1.22 times the sum of their covalent radii plus 0.1 Å, and hollows of different stacking aren't told apart. Wavenumbers are with the slab held still, so by the reduced mass the stretch of a bond to one of its atoms is too low, by up to about half where that atom is much the lighter. The layer is held still too, so the stretch of a heavy atom's bond to one of its light atoms can be several times too low. The layer's copies are spectators, and whatever the equation names is added to them. Every structure has that same count, which stay whole on the slab but are arranged anew, and its energy is taken against the layer alone, as its own search arranged it, which needn't be the lowest way. What is added can squeeze the spectators into the rest of a small cell, which can cost more than on a wide face at this coverage. Only a metal atom that is added, bare or in a complex, may bond to spectators, and not if one of its ligands is their like. Any other bond to one counts as another species, and so as another step. Whether such a layer would form, or last at a process's temperature, isn't tested here.", "the_layer_alone_in_rev-vdW-DF2": {"copies_by_their_bonds": {"N to 3 Ru": 12}}, "known_errors": ["Against 9 binding energies of H, O and small molecules on Ru, Rh and Ir, derived from measurements, the mean absolute error was 0.33 eV (29% of the mean size) in rev-vdW-DF2, 0.49 (43%) in r²SCAN+rVV10, 0.33 (29%) in optB88-vdW and 0.29 (25%) in RPBE. In rev-vdW-DF2, all of them were too strong. RPBE's error is mostly that of NH₃ and two alkanes, which it binds too weakly or not at all. In rev-vdW-DF2, 7 differences between them of over 0.2 eV (0.61 on average) were 25% off, and 100% had the right sign. So rev-vdW-DF2 missed our pass mark (0.2 eV and 25%, with differences under 50% off and 85% right in sign). Trends between faces are barely tested. No measured case had a halogen, a precursor or a large ligand, or was on Mo or a compound.", "In all 26 whole reactions that were checked against tabulated enthalpies (of metal halides, carbonyls and RuO₄), all four methods put the way from the gaseous precursor to the film too far uphill, by a mean 1.6 to 1.9 eV a molecule (47% to 57% of the mean size). Their spread doesn't show this error, and how it's shared among the steps is unknown.", "That check is of clean faces. Among spectators only two values were checked, water's binding among O on Ru and CO's barrier to burning among O on Rh (with 0.44 of a layer, against the measured 0.5), and the mean absolute error was 0.18 eV (20% of the mean size) in rev-vdW-DF2, 0.33 (37%) in r²SCAN+rVV10, 0.18 (21%) in optB88-vdW and 0.27 (30%) in RPBE. These are too few for a pass.", "A lower arrangement may exist. A fragment that is no step's reactant has seldom had such a start.", "Of 161 random states and tops on covered faces, a search twice as long from another seed found one lower by over 0.1 eV for 29 (18%), by 1.12 eV at most, and only a higher one for 25. It found one for 1 of the 2 that had none.", "In 14 random cases with no spin in the narrower cells, VASP's r²SCAN+rVV10 gave the saddles' heights over their two ends within 0.008 eV of this program's on average (1.0% of their mean size), and 0.04 eV at worst."], "search": "The learned potential PET-MAD relaxed 56 starts, and then 32 changes to the lowest. The starts brought the free molecule down onto the layer or into a hole in it, or took its poses from the clean face, so a lower form may lie behind a barrier. Some were set aside, as it broke up (3 starts). Another learned potential relaxed the lowest again. DFT relaxed 4 of the proposed structures.", "reaction": "Ru(chd)(CO)3(g) → Ru(chd)(CO)3*", "its_energy_eV": {"covered": {"rev-vdW-DF2": -2.92, "r²SCAN+rVV10": -3.6, "optB88-vdW": -2.68, "RPBE": 0.1, "range": "3.70 eV, 159% of their mean size (0.92 eV without RPBE)", "signs": "differ, but only by RPBE's"}, "clean": {"rev-vdW-DF2": -3.74, "r²SCAN+rVV10": -4.39, "optB88-vdW": -3.45, "RPBE": -1.2}}, "rise_from_the_clean_face_eV": {"rev-vdW-DF2": 0.82, "r²SCAN+rVV10": 0.79, "optB88-vdW": 0.76, "RPBE": 1.3, "range": "0.54 eV, 59% of their mean size (0.06 eV without RPBE)", "signs": "agree"}, "entrance": "PET-MAD pressed the molecule through the layer onto the slab and lifted it off in several ways, and DFT relaxed only the highest point of the lowest one or two, with the height of its centre held and springs that keep its bonds from stretching far, which can raise it. A point whose layer then moved by over 0.8 Å is passed over, so the easiest way in may be lower. It lay 3.2 Å from the slab, and at -0.48 eV against the free molecule in rev-vdW-DF2. So no clear barrier over the gas was seen, but the potential may hide one further in.", "in_rev-vdW-DF2": {"bonded": "Ru to 3 Ru; C to 3 Ru (×2); O to 1 Ru (×2); C to 1 Ru", "bonded_on_the_clean_face": "Ru to 3 Ru; C to 3 Ru (×3); O to 1 Ru (×3)", "bonds_to_the_slab_Å": {"Ru1–Ru(s)": [2.72, 2.73, 3.03], "C16–Ru(s)": [2.05, 2.17, 2.37], "O17–Ru(s)": [2.39], "C18–Ru(s)": [1.97], "C20–Ru(s)": [2.08, 2.11, 2.22], "O21–Ru(s)": [2.21]}, "own_bonds_Å": {"Ru1–C2": 2.17, "Ru1–C4": 2.17, "C2–C4": 1.42, "Ru1–C6": 2.21, "C4–C6": 1.44, "C6–C8": 1.51, "C8–C11": 1.54, "Ru1–C14": 2.23, "C2–C14": 1.43, "C11–C14": 1.52, "Ru1–C16": 2.25, "C16–O17": 1.25, "Ru1–C18": 2.06, "C18–O19": 1.22, "Ru1–C20": 2.13, "C20–O21": 1.26}, "bader_charge_e": -1.44, "bader_charges_e": {"Ru1": 0.65, "C2": -0.09, "C4": -0.1, "C6": -0.1, "C8": 0.06, "C11": 0.06, "C14": -0.09, "C16": 0.43, "O17": -1.1, "C18": 0.61, "O19": -1.14, "C20": 0.34, "O21": -1.09}, "work_function_eV": {"the_layer_alone": 3.21, "with_it": 3.35}, "wavenumbers_cm-1": "47 66 69 107 137 144 148 169 198 205 229 237 256 292 318 337 343 369 380 400 422 430 450 476 509 529 549 566 614 777 811 836 848 877 904 934 979 1000 1009 1066 1099 1123 1167 1216 1244 1301 1317 1354 1382 1406 1413 1423 1437 1447 1576 2895 2912 2954 3002 3021 3024 3092 3103", "to_the_nearest_spectators_Å": ["C20–N(l) 2.75", "C16–N(l) 2.99", "O19–N(l) 3.25"], "structure_Å": "Ru1 0.00 0.00 2.23; C2 0.48 1.00 4.09; H3 0.73 2.06 4.05; C4 -0.87 0.57 4.14; H5 -1.70 1.28 4.12; C6 -1.05 -0.85 3.98; H7 -2.08 -1.18 3.81; C8 -0.16 -1.81 4.73; H9 -0.18 -2.80 4.24; H10 -0.57 -1.97 5.75; C11 1.29 -1.29 4.79; H12 1.99 -2.07 4.45; H13 1.57 -1.03 5.83; C14 1.43 -0.05 3.93; H15 2.46 0.24 3.67; C16 -2.11 0.23 1.48; O17 -3.04 0.71 2.15; C18 0.94 -1.76 1.74; O19 1.44 -2.75 2.24; C20 0.43 1.92 1.40; O21 0.45 3.03 2.00; Ru(s) 0.54 -1.24 -0.13; Ru(s) -0.91 1.18 -0.05; Ru(s) 1.79 1.12 0.06; Ru(s) -2.20 -1.15 -0.03; Ru(s) -3.59 1.12 -0.13; Ru(s) 0.41 3.51 -0.15; N(l) 3.17 1.98 1.19; N(l) -2.19 -2.74 1.16; N(l) 4.44 -1.96 1.30"}, "run_times": ["a search for a fragment's layers with the learned potential PET-MAD (162 atoms): 2,599 s on 16 vCPUs (AMD EPYC).", "anneals by molecular dynamics, and relaxations with a learned potential, and not DFT (124 atoms): 93 s on one shared H100.", "relaxations with a learned potential, and not DFT, 2 runs (124 to 145 atoms): 1 to 2 s each on one shared H100.", "rev-vdW-DF2 relaxation of a slab in our DFT code, 8 runs (124 to 145 atoms): 105 to 1,780 s each on 16 vCPUs (AMD EPYC, Intel Xeon).", "rev-vdW-DF2 single point on a slab in our DFT code, with a search for lower electronic states, 4 runs (124 atoms): 66 to 900 s each on 16 vCPUs (AMD EPYC).", "a search for a fragment's poses with the learned potential PET-MAD (121 atoms): 662 s on 16 vCPUs (AMD EPYC).", "a search for a fragment's poses among spectators with the learned potential PET-MAD (145 atoms): 1,138 s on 16 vCPUs (AMD EPYC).", "r²SCAN+rVV10 single point on a slab in our DFT code, with a search for lower electronic states, 4 runs (124 to 145 atoms): 358 to 1,925 s each on 16 vCPUs (AMD EPYC, Intel Xeon).", "optB88-vdW single point on a slab in our DFT code, with a search for lower electronic states, 4 runs (124 to 145 atoms): 111 to 310 s each on 16 vCPUs (AMD EPYC, Intel Xeon).", "RPBE single point on a slab in our DFT code, with a search for lower electronic states, 4 runs (124 to 145 atoms): 78 to 165 s each on 16 vCPUs (AMD EPYC).", "a run of our DFT code that needed more memory, 3 runs (124 to 145 atoms): 265 to 522 s each on 16 vCPUs (AMD EPYC).", "rev-vdW-DF2 single point on a slab in our DFT code, with a search for lower electronic states, 3 runs (124 to 145 atoms): 602 to 1,867 s each on 32 vCPUs (AMD EPYC, Intel Xeon).", "rev-vdW-DF2 force constants of an adsorbate by finite differences in our DFT code, 4 runs (145 atoms): 1,473 to 6,371 s each on 16 vCPUs (AMD EPYC, Intel Xeon).", "rev-vdW-DF2 relaxation with a molecule's height held in our DFT code, with the learned potential PET-MAD choosing the steps, 2 runs (145 atoms): 763 to 1,218 s each on 16 vCPUs (AMD EPYC, Intel Xeon)."]}